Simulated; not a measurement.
{"formula": "Tl3UPu2Te6", "space_group": "C2/m", "property": "magnetic ground state among collinear orders", "method": {"name": "r²SCAN+rVV10", "program": "dft", "known_error": "On compounds of Ce, Yb and the actinides in our tests, it told rightly whether a magnet has a net moment or is an antiferromagnet in 29 of 41, and gave moments to 30 of 43 that have no magnetic order."}, "notes": ["The moments are spins alone, and a site's is that within a sphere whose radius is about 0.4 of its atom's shortest bond.", "A label such as Te1 counts that element's sites, in the structure's order.", "The values with spin–orbit coupling rest on a further run, with no atom moved and the spins started along c. All the others leave it out. A small change in an actinide's spin doesn't show that the coupling matters little.", "A partly filled 5f shell has several states in r²SCAN, and a calculation can end in one that is up to 0.1 eV per atom above the lowest, with another gap and another ranking of the magnetic orders. In our tests, r²SCAN's volumes for metals with moments on uranium, plutonium or americium ran from 6% too small to 15% too large.", "The moments on uranium and plutonium are the spins alone, without the orbital moment, which opposes the spin and is usually as large or larger. The real moments on uranium and plutonium, and their order, may be quite different, and in many such metals they vanish. With five 5f electrons plutonium's real moment is about 1 μB at most, and with six it is zero, so a larger spin here doesn't mean a larger real moment."], "caution": "Some of these results are doubtful; see the notes after them.", "structure": {"cell": {"a": 7.784, "b": 13.642, "c": 8.47, "beta": 108.14}, "sites": [["Tl", "2a", 0, 0, 0], ["Tl", "4g", 0, 0.3328, 0], ["U", "2d", 0, 0.5, 0.5], ["Pu", "4h", 0, 0.167, 0.5], ["Te", "4i", 0.2405, 0, 0.7191], ["Te", "8j", 0.24, 0.334, 0.7198]], "relaxed_in": "r²SCAN+rVV10", "starting_structure": "a calculated one from the Alexandria database"}, "values": {"magnetic_order": "antiferromagnetic", "kind_of_order_is_decided_in_this_method": false, "net_moment_μB_per_formula_unit": 0.0, "site_moments_μB": {"U": [2.66, -2.66], "Pu": [5.04, -5.04], "Te1": [0.07, -0.07], "Te2": [0.07, -0.07]}, "with_spin_orbit": {"sizes_of_spin_moments_μB": {"U": 2.53, "Pu": 4.85}}, "without_it_on_the_same_k_points": {"sizes_of_spin_moments_μB": {"U": 2.66, "Pu": 5.04}}, "list_of_orders": [{"order": "the ground state's order (spins opposed in none of the Pu–Pu pairs at 4.50 Å, none of the Pu–U pairs at 4.51 Å, none at 4.54 Å and all of the Pu–Pu pairs at 8.46 Å)", "energy_meV_per_magnetic_atom": -0.9}, {"order": "parallel spins", "energy_meV_per_magnetic_atom": 0}, {"order": "spins opposed in half of the Pu–Pu pairs at 4.50 Å, half of the Pu–U pairs at 4.51 Å, none at 4.54 Å and all of the Pu–Pu pairs at 8.46 Å", "energy_meV_per_magnetic_atom": 1.8}, {"order": "spins opposed in all of the Pu–Pu pairs at 4.50 Å, none of the Pu–U pairs at 4.51 Å, all at 4.54 Å and all of the Pu–Pu pairs at 8.46 Å", "energy_meV_per_magnetic_atom": 3.5}]}, "ground_state": {"method": "r²SCAN+rVV10", "program": "dft", "energy_above_hull_meV_per_atom": 0}, "notes_on_the_results": {"notes": ["By their coarse meshes of k-points, the list's energies can be several meV off.", "The magnetic order is undecided, since the lowest states are too close to rank with confidence. One of them has a net moment of 13.0 μB per formula unit, and the values are for another. Spins are parallel out to 7.85 Å, and opposed in all of the Pu–U pairs at 8.46 Å and in all of the Pu–Pu pairs at 8.46 Å. The spins form alternating (001) layers, 8.0 Å apart.", "This is the lowest state found from 13 collinear starts. The list's distances and energies, per U or Pu atom, are from rougher runs with fewer k-points, on the structure relaxed from parallel spins. With the full k-points, and relaxed only where that promised a gain, this state lies 1.7 meV per U or Pu atom below parallel spins. Relaxing this order promised next to no gain, so its structure is the one to which the parallel start relaxed. The list leaves out further states, from +5.6 up.", "In r²SCAN+rVV10, a gap as narrow as this crystal's is often half the real one, or less."]}}